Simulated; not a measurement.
{"formula": "PdCrGeO6", "space_group": "P4_2nm", "property": "refractive index and optical absorption", "method": {"name": "r²SCAN by independent particles, moved to HSE06's gap, without excitons, local fields, phonons or spin–orbit coupling", "program": "dft", "known_error": "We have no test on magnets, and in our tests on 54 other crystals with direct gaps over 1.2 eV, it missed the refractive index measured below the gap by 3% on average."}, "notes": ["HSE06 can hold up moments and open a false gap in a compound that is really a metal, as many with one d electron or a mixed valence are.", "The onsets share the error of HSE06's gap. In our tests on 44 magnetic insulators of 3d metals, HSE06 missed the measured gap, mostly an edge of absorption, by 0.7 eV on average, and was usually too wide.", "The remaining notes are on the crystal's structure and ground state.", "r²SCAN can choose the wrong magnetic order, or give one to a crystal that really has none."], "caution": "Some of these results are doubtful; see the notes after them.", "structure": {"cell": {"a": 4.443, "c": 8.908}, "sites": [["Pd", "2a", 0, 0, 0], ["Cr", "2a", 0, 0, 0.3328], ["Ge", "2a", 0, 0, 0.6654], ["O", "4c", 0.1866, 0.1866, 0.501], ["O", "4c", 0.1985, 0.1985, 0.8261], ["O", "4c", 0.1998, 0.1998, 0.1729]], "relaxed_in": "r²SCAN", "starting_structure": "a calculated one from the Alexandria database"}, "values": {"refractive_index_at_long_wavelengths": 2.77, "electronic_permittivity": 7.68, "refractive_index_at_589_nm": 3.33, "refractive_index_at_589_nm_by_polarisation": {"across c": 3.17, "along c": 3.62}, "birefringence_at_long_wavelengths": 0.159, "birefringence_at_589_nm": 0.452, "abbe_number": null, "onset_of_direct_absorption_at_1_per_μm_eV": 2.26, "onset_above_band_gap_eV": 0.04, "onset_of_direct_absorption_at_10_per_μm_eV": 2.27, "direct_absorption_at_589_nm_per_μm": 0, "efficiency_of_an_ideal_solar_cell_0.5_μm_thick_by_direct_absorption_percent": 15.0}, "ground_state": {"method": "r²SCAN", "program": "dft", "energy_above_hull_meV_per_atom": 33, "magnetic_order": "antiferromagnetic"}, "notes_on_the_results": {"notes": ["Every transition is moved up by 1.70 eV, which makes the least direct gap 2.26 eV, as in HSE06. The band gap in HSE06 is 2.22 eV, and without phonons nothing is absorbed between the two.", "The transition across r²SCAN's least direct gap is weak: its Kane energy 2|p|²/m is 0.03 eV, as a mean over polarisations (0.01 across c and 0.09 along c). Several states lie at each end, and the Kane energy is summed over those at one end. No transition at that point up to 3.0 eV higher has a mean Kane energy of 1 eV. But absorption is strong just above that gap, so the transition across the least direct gap doesn't describe the edge.", "Up to 9 eV, the mean ε₂, smoothed, has peaks of 6.0 at 2.4 eV, 5.5 at 3.1 eV, 9.2 at 4.7 eV and 8.7 at 6.6 eV.", "The mean index doesn't rise from 656 nm to 486, where it is 3.10 and 2.44, so it has no Abbe number.", "Sunlight (AM1.5G) offers 10.3 mA/cm² above the band gap of 2.22 eV, of which a film 500 nm thick on a mirror, with no reflection at its front, absorbs 8.5. With only the radiative loss of a perfect absorber with that gap, a film's efficiency would be 15.0%. That is as uncertain as the absorption near the edge.", "The shift exceeds the gap that it corrects, so the strength of the absorption near the edge is uncertain. Where that absorption is strong, the index is uncertain too, even at long wavelengths. In a magnet one shift for all transitions is crude, and those within an ion's own shell, which colour many such crystals, are missing.", "The remaining notes are on the crystal's structure and ground state.", "Without a U, the gap in r²SCAN of a compound with moments on an open d shell can be several times too narrow."]}, "run_times": {"this_property": ["HSE06 single point with band energies (36 atoms, 32 k-points, bands at 5 k-points, spin-polarised): 2.2 min on 32 vCPUs (AMD EPYC).", "r²SCAN single point with independent-particle optics, 2 runs (36 atoms, 144 k-points, spin-polarised): 47 s (1 k-point for the optics, 84 empty bands) and 31 min (127 empty bands) on 16 vCPUs (AMD EPYC).", "Together these used 9.6 vCPU-hours."]}}